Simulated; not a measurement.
{"formula": "Rb2TeI6", "space_group": "Fm-3m", "property": "an insulator's gap by self-consistent GW, the same whatever the starting functional", "method": {"name": "QSGW, starting from the crystal as relaxed in r²SCAN+rVV10", "program": "VASP 6.6.1; our DFT code", "as_run": ["QSGW, by VASP on top of our DFT code's G₀W₀, on the structure that r²SCAN+rVV10 relaxed in our DFT code, without spin–orbit coupling or phonons. Starting from HSE06, the levels and orbitals are iterated in both G and the screening."], "by_quantity": ["band gap, least direct gap: QSGW"], "in_general": "Quasiparticle self-consistent GW iterates the levels and orbitals until they reproduce themselves, so it doesn't depend on the starting functional. Its screening lacks the attraction between electrons and holes and is too weak, so its gaps were 0.55 eV wider than measured ones on average over 154 crystals (Großmann and colleagues, 2025). Spin–orbit coupling and phonons, which both narrow gaps, are left out. Our DFT code calculates the first step and VASP the further cycles. Our own scripts extrapolate the first step in plane waves and k-points, add the cycles' change, corrected for their coarse mesh, and interpolate onto denser bands."}, "notes": ["QSGW, by VASP on top of our DFT code's G₀W₀, on the structure that r²SCAN+rVV10 relaxed in our DFT code, without spin–orbit coupling or phonons. Starting from HSE06, the levels and orbitals are iterated in both G and the screening."], "structure": {"cell": {"a": 11.579}, "sites": [["Rb", "8c", 0.25, 0.25, 0.25], ["Te", "4a", 0, 0, 0], ["I", "24e", 0.2535, 0, 0]], "relaxed_in": "r²SCAN+rVV10", "starting_structure": "a calculated one from the Materials Cloud three-dimensional crystals database, as copied in the data set Massive Atomic Diversity"}, "values": {"band_gap_by_QSGW_in_eV": 2.5, "least_direct_gap_by_QSGW_in_eV": 3.12}, "notes_on_the_results": {"notes": ["Band gap by QSGW: 2.50 eV, indirect, from W to L. The least direct gap is 3.12 eV, at L. In r²SCAN+rVV10 the valence-band top lies elsewhere, at Γ.", "Between the two edge states HSE06 gives a gap of 1.69 eV, one step of GW from it gives 2.26 and QSGW gives 2.50.", "Spin–orbit coupling narrows r²SCAN's gap by 0.23 eV, which isn't included."], "on_the_method": {"caveats": ["The numerical error is about ±0.25 eV, its largest part from interpolating between the mesh's k-points."], "uncertainty_of_the_calculation": {"band gap": "0.25 eV"}}}, "run_times": {"this_calculation": ["Our DFT code, G₀W₀@HSE06 quasiparticle energies with their ground state (9 atoms, 16 k-points, 949 bands, 100 eV screening cutoff): 85 s on 4 vCPUs (AMD EPYC).", "Our DFT code, G₀W₀@HSE06 quasiparticle energies with their ground state (9 atoms, 3×3×3 k-mesh, 949 bands, 100 eV screening cutoff): 56 s on 16 vCPUs (Intel Xeon).", "Our DFT code, G₀W₀@r²SCAN quasiparticle energies with their ground state, 3 runs (9 atoms, 1 k-point): from 7 s (949 bands, 100 eV screening cutoff) to 45 s (1,936 bands, 165 eV screening cutoff) on 4 vCPUs, summing to 65 s.", "Our DFT code, G₀W₀@r²SCAN quasiparticle energies with their ground state (9 atoms, 1 k-point, 3,762 bands, 260 eV screening cutoff): 2.3 min on 16 vCPUs (Intel Xeon).", "Our DFT code, r²SCAN+rVV10 single point with band energies (9 atoms, 3×3×3 k-mesh, bands at 4 k-points): 6 s on 4 vCPUs (AMD EPYC).", "Our DFT code, r²SCAN single point, 2 runs (9 atoms): 5 s (3×3×3 k-mesh) and 7 s (5×5×5 k-mesh) on 4 vCPUs (AMD EPYC).", "Our DFT code, r²SCAN single point with band energies, 2 runs (9 atoms, 3×3×3 k-mesh): 6 s (bands at 16 k-points) and 8 s (bands at 22 k-points) on 4 vCPUs (AMD EPYC).", "Our DFT code, r²SCAN+SOC single point with band energies (9 atoms, 3×3×3 k-mesh, with a search for the band edges over many further k-points): 17 s on 16 vCPUs (Intel Xeon)."]}}